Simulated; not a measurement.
{"material": "amorphous SiO₂/largely crystalline HfO₂ with an oxide layer of 75% La and 25% Mg", "family": "dipole layers between amorphous silica and largely crystalline hafnia", "design": {"dopant": "La", "codopant": "Mg", "share": 25}, "added_cations_1e14_per_cm2": {"La": 5.44, "Mg": 1.81}, "method": "Learned potentials made this structure. NEP89 quenched the two films, and PET-MAD relaxed them, and then, with every mass set to 25 u, melted the middle of the stack at 5000 K, held it at 3200 K for 4.5 ps, cooled it to 1400 K in 9 ps and then to 100 K, and relaxed it. r²SCAN at 500 eV (PAW, Γ point, dipole correction) then relaxed it for up to 12 steps, towards 0.12 eV/Å. Atoms tagged 0 stayed where the potentials put them, and those tagged 2 moved as one body. The undoped stacks' and crystalline oxides' values were calculated beforehand in the DFT code, with the same PAW files. A threshold shift is the vacuum step of a blank, which is the same stack with a layer of HfO₂, less this stack's.", "check_against_measurements": "This method missed its check: for six elements, differences between mean shifts were 0.32 V off, where 0.25 was allowed and predicting no change gives 0.44. That supports a large change's direction, and not its size. The other quantities are unchecked.", "limits": "There is no silicon channel, gate metal or fixed charge, and the layer was put at the interface by hand. The potentials have no explicit long-range electrostatics. PET-MAD's energies favour large dipoles more than r²SCAN's do, so it probably exaggerates differences between layers. The slab's free faces can set its gap. The melt's height is fixed by an assumed volume for each oxide, which the added thickness mostly repeats.", "note": "This is one small glass. Its step scatters from glass to glass by 0.6 to 1.2 V, depending on the layer, so only the mean of many is a prediction. A state's shares are as the DFT code divides it among the atoms, and another division would give other shares.", "zero_of_the_shifts": "The blank only adds HfO₂ to HfO₂, which should shift nothing, yet its vacuum step lies 0.26 ± 0.05 V from that of the stack with no layer, for an unknown cause. So the zero of these shifts is unsure by about that much, and those from the blank were mostly more negative than the measured ones.", "threshold_shift_of_all_cells_V": {"mean": -0.544, "standard_error": 0.069, "cells": 126, "mean_from_the_stack_with_no_layer": -0.279}, "r2SCAN": {"vacuum_step_hafnia_less_silica_eV": 1.109, "slab_gap_eV": 3.089, "highest_filled_state_shares": {"O": 0.94, "Si": 0.0, "Hf": 0.06, "La": 0.0, "Mg": 0.0}, "lowest_empty_state_shares": {"O": 0.65, "Si": 0.27, "Hf": 0.0, "La": 0.07, "Mg": 0.0}, "threshold_shift_V": -1.563, "largest_force_left_eV_per_angstrom": 0.116, "dopants": {"La": {"effective_coordination_number": 4.83, "oxygen_bond_angstrom": 2.374, "share_of_its_oxygens_on_Si": 0.39, "share_of_its_oxygens_on_Hf": 0.61}, "Mg": {"effective_coordination_number": 4.64, "oxygen_bond_angstrom": 2.054, "share_of_its_oxygens_on_Si": 0.4, "share_of_its_oxygens_on_Hf": 0.8}}, "Si_O_Si_bridges": 40, "oxygens_on_one_Si": 15, "O_O_bonds": 0}, "structure_from_the_learned_potentials": {"cell_angstrom": [10.5, 10.5, 30.0], "elements": "O O Si Si Si O O O Si O O Si O O Si O Si O Si Si O O O O O Si O Si O O O O Si O Si Si O O Si O O O O Si O O O O O O Si O O Si O O O O O O Si O Si O Si Si O O O Si Si O O O O O O O Hf O O Hf O Hf O Hf Hf O Hf O Hf Hf O O Hf O O O Hf O O O O O O Hf O O Hf O O Hf O O Hf O Hf O Hf O Hf Hf Hf O Hf O Hf O O O Hf O O O O O O O O O Hf O O Hf O O O O La La La O O Mg La O O Mg La La O O O", "tags": "1110001110011001101110100001111000000010001001111010111100111110101110002211112111212211122112112221222112211121111121111221221112121211221111121111111111111111111", "positions_angstrom": [[5.273, 1.285, 11.087], [2.898, 0.635, 15.845], [0.9, 6.522, 11.371], [5.177, 0.056, 7.19], [10.236, 8.836, 7.575], [8.065, 0.122, 8.889], [9.008, 1.782, 15.594], [0.112, 0.83, 10.267], [7.047, 9.185, 11.724], [1.141, 4.42, 7.969], [4.697, 5.555, 6.009], [10.356, 2.209, 14.836], [7.116, 7.551, 14.854], [2.021, 5.082, 5.604], [1.091, 3.98, 6.403], [1.927, 7.615, 11.969], [7.346, 9.13, 14.653], [6.965, 6.523, 7.152], [9.318, 10.306, 9.912], [4.871, 4.888, 9.806], [1.134, 6.361, 9.742], [5.476, 10.496, 8.752], [8.118, 6.742, 9.585], [4.266, 1.364, 6.79], [8.49, 2.088, 7.16], [3.159, 6.142, 6.135], [2.283, 10.496, 5.819], [4.81, 0.018, 10.232], [6.175, 2.666, 13.041], [1.992, 2.356, 10.886], [5.148, 6.293, 10.583], [9.384, 10.019, 6.78], [2.674, 8.983, 6.333], [4.204, 9.258, 6.91], [2.622, 1.268, 6.803], [8.585, 3.684, 6.816], [8.774, 4.814, 7.996], [2.877, 6.382, 7.722], [1.905, 1.034, 9.993], [6.706, 0.15, 6.583], [2.934, 7.616, 5.451], [1.292, 8.655, 7.164], [0.742, 0.883, 14.476], [8.154, 0.487, 7.311], [1.854, 2.555, 6.224], [7.116, 7.458, 11.872], [3.24, 4.748, 9.692], [8.479, 9.709, 11.184], [5.361, 3.73, 10.803], [9.471, 7.399, 7.383], [6.312, 2.499, 11.444], [7.084, 4.106, 6.225], [8.301, 5.042, 11.762], [1.83, 10.264, 15.046], [6.808, 9.715, 13.207], [5.703, 9.298, 10.862], [10.009, 3.853, 5.97], [5.543, 4.683, 8.373], [4.443, 7.836, 12.663], [9.873, 7.122, 11.53], [8.427, 6.493, 11.159], [5.526, 5.454, 13.099], [2.896, 7.992, 13.238], [2.164, 1.002, 8.362], [5.47, 6.702, 12.141], [2.068, 5.464, 8.785], [3.288, 3.051, 14.443], [3.159, 10.461, 10.372], [7.804, 2.354, 10.9], [8.352, 6.4, 8.015], [6.032, 5.204, 6.899], [10.206, 9.215, 9.156], [9.384, 3.284, 22.905], [1.879, 10.145, 22.286], [9.852, 1.863, 20.905], [7.557, 8.756, 21.136], [6.248, 3.221, 15.636], [4.637, 3.728, 19.526], [3.321, 8.545, 22.734], [8.326, 8.766, 17.293], [7.138, 3.58, 19.676], [0.929, 6.69, 20.365], [9.963, 8.629, 24.549], [5.684, 3.528, 21.345], [1.909, 1.55, 24.211], [3.09, 1.508, 22.548], [8.431, 8.992, 19.337], [5.053, 5.585, 21.64], [6.212, 3.543, 17.647], [4.138, 3.327, 22.7], [8.696, 1.366, 22.7], [3.564, 8.623, 18.925], [7.353, 7.229, 19.062], [6.82, 4.701, 23.445], [6.05, 10.388, 21.533], [2.614, 9.518, 13.747], [9.775, 6.979, 22.663], [7.222, 7.692, 24.476], [5.946, 6.565, 23.524], [6.542, 10.092, 15.737], [9.89, 10.12, 22.409], [1.514, 3.501, 22.411], [1.99, 8.596, 24.364], [6.94, 2.094, 22.019], [2.64, 8.295, 20.76], [0.636, 6.871, 24.124], [1.733, 6.76, 22.426], [2.148, 1.867, 20.673], [6.047, 7.273, 20.574], [7.272, 1.685, 17.709], [1.902, 4.976, 24.434], [3.605, 1.851, 19.114], [5.166, 5.192, 17.368], [0.576, 3.294, 15.862], [8.326, 0.31, 16.698], [5.296, 9.197, 19.854], [8.729, 5.188, 22.665], [2.606, 5.181, 16.756], [0.785, 3.578, 20.23], [0.5, 5.309, 18.87], [10.097, 4.621, 17.211], [3.033, 5.121, 22.725], [0.521, 3.333, 24.105], [2.09, 7.156, 18.557], [8.392, 8.488, 23.071], [9.905, 1.368, 24.392], [2.122, 7.075, 16.355], [10.124, 5.066, 21.092], [7.533, 0.344, 20.105], [7.389, 10.282, 23.068], [3.398, 5.186, 18.649], [9.926, 5.159, 24.446], [2.248, 3.258, 18.517], [5.406, 8.336, 22.287], [7.404, 6.604, 22.008], [2.411, 5.106, 20.571], [3.951, 6.712, 23.786], [4.317, 10.469, 22.972], [1.12, 9.01, 15.852], [9.973, 3.062, 18.629], [8.406, 2.026, 19.43], [4.767, 1.487, 20.808], [9.45, 0.246, 18.443], [0.697, 10.218, 23.998], [4.512, 2.288, 17.324], [4.599, 6.779, 19.244], [8.885, 9.556, 14.903], [10.202, 8.274, 19.905], [0.796, 10.432, 20.268], [6.165, 7.22, 17.02], [3.254, 3.952, 12.585], [1.092, 5.042, 11.981], [3.87, 8.103, 16.936], [9.771, 8.191, 16.001], [4.957, 1.409, 15.052], [2.807, 10.495, 18.822], [2.67, 6.908, 14.399], [2.555, 3.183, 16.324], [9.965, 3.212, 11.303], [7.443, 4.307, 14.224], [8.138, 4.689, 16.879], [0.096, 6.461, 16.323], [9.828, 2.999, 13.507]]}, "structure_after_r2SCAN": {"cell_angstrom": [10.5, 10.5, 30.0], "elements": "O O Si Si Si O O O Si O O Si O O Si O Si O Si Si O O O O O Si O Si O O O O Si O Si Si O O Si O O O O Si O O O O O O Si O O Si O O O O O O Si O Si O Si Si O O O Si Si O O O O O O O Hf O O Hf O Hf O Hf Hf O Hf O Hf Hf O O Hf O O O Hf O O O O O O Hf O O Hf O O Hf O O Hf O Hf O Hf O Hf Hf Hf O Hf O Hf O O O Hf O O O O O O O O O Hf O O Hf O O O O La La La O O Mg La O O Mg La La O O O", "tags": "1110001110011001101110100001111000000010001001111010111100111110101110002211112111212211122112112221222112211121111121111221221112121211221111121111111111111111111", "positions_angstrom": [[5.363, 1.146, 11.118], [2.864, 0.518, 15.825], [0.914, 6.503, 11.366], [5.177, 0.056, 7.19], [10.236, 8.836, 7.575], [8.065, 0.122, 8.889], [9.06, 1.449, 15.461], [0.106, 0.798, 10.271], [7.024, 9.11, 11.692], [1.141, 4.42, 7.969], [4.697, 5.555, 6.009], [10.4, 1.904, 14.72], [7.096, 7.3, 14.701], [2.021, 5.082, 5.604], [1.091, 3.98, 6.403], [1.983, 7.577, 11.929], [7.38, 8.876, 14.59], [6.965, 6.523, 7.152], [9.304, 10.291, 9.924], [4.861, 4.797, 9.816], [1.122, 6.353, 9.73], [5.476, 10.496, 8.752], [8.153, 6.741, 9.582], [4.266, 1.364, 6.79], [8.49, 2.088, 7.16], [3.159, 6.142, 6.135], [2.283, 10.496, 5.819], [4.817, -0.053, 10.233], [6.268, 2.556, 12.992], [1.965, 2.354, 10.844], [5.2, 6.18, 10.598], [9.384, 10.019, 6.78], [2.674, 8.983, 6.333], [4.204, 9.258, 6.91], [2.622, 1.268, 6.803], [8.585, 3.684, 6.816], [8.774, 4.814, 7.996], [2.877, 6.382, 7.722], [1.912, 1.014, 9.998], [6.706, 0.15, 6.583], [2.934, 7.616, 5.451], [1.292, 8.655, 7.164], [0.787, 0.583, 14.334], [8.154, 0.487, 7.311], [1.854, 2.555, 6.224], [7.15, 7.378, 11.84], [3.232, 4.73, 9.671], [8.45, 9.657, 11.164], [5.327, 3.599, 10.764], [9.471, 7.399, 7.383], [6.346, 2.422, 11.396], [7.084, 4.106, 6.225], [8.369, 4.991, 11.711], [1.882, 10.042, 15.022], [6.781, 9.571, 13.198], [5.691, 9.181, 10.806], [10.009, 3.853, 5.97], [5.543, 4.683, 8.373], [4.53, 7.708, 12.645], [9.898, 7.122, 11.537], [8.474, 6.456, 11.149], [5.6, 5.326, 13.091], [2.988, 7.818, 13.201], [2.164, 1.002, 8.362], [5.568, 6.582, 12.142], [2.068, 5.464, 8.785], [3.407, 2.806, 14.384], [3.167, 10.441, 10.368], [7.825, 2.333, 10.798], [8.352, 6.4, 8.015], [6.032, 5.204, 6.899], [10.206, 9.215, 9.156], [9.542, 2.871, 22.764], [2.036, 9.732, 22.146], [10.018, 1.444, 20.77], [7.706, 8.344, 20.994], [6.394, 2.835, 15.553], [4.763, 3.34, 19.38], [3.478, 8.132, 22.594], [8.411, 8.416, 17.155], [7.268, 3.285, 19.539], [1.072, 6.287, 20.251], [10.12, 8.216, 24.409], [5.822, 3.138, 21.188], [2.067, 1.137, 24.07], [3.248, 1.096, 22.408], [8.577, 8.578, 19.193], [5.198, 5.18, 21.498], [6.301, 3.166, 17.566], [4.296, 2.914, 22.56], [8.853, 0.953, 22.56], [3.709, 8.215, 18.802], [7.496, 6.821, 18.923], [6.977, 4.288, 23.305], [6.206, 9.946, 21.375], [2.779, 9.316, 13.794], [9.933, 6.566, 22.523], [7.379, 7.279, 24.336], [6.104, 6.152, 23.384], [6.622, 9.822, 15.713], [10.047, 9.707, 22.269], [1.671, 3.088, 22.271], [2.148, 8.184, 24.224], [7.203, 1.714, 21.689], [2.778, 7.876, 20.613], [0.793, 6.458, 23.984], [1.89, 6.347, 22.286], [2.299, 1.48, 20.527], [6.19, 6.844, 20.437], [7.439, 1.39, 17.635], [2.059, 4.563, 24.294], [3.742, 1.442, 18.997], [5.257, 4.802, 17.19], [0.637, 2.957, 15.757], [8.443, 0.001, 16.636], [5.438, 8.766, 19.718], [8.886, 4.775, 22.525], [2.694, 4.815, 16.578], [0.92, 3.169, 20.088], [0.66, 4.925, 18.729], [10.194, 4.279, 17.108], [3.19, 4.708, 22.585], [0.678, 2.92, 23.965], [2.231, 6.762, 18.401], [8.549, 8.075, 22.93], [10.062, 0.955, 24.252], [2.213, 6.716, 16.261], [10.29, 4.656, 20.96], [7.615, -0.107, 19.869], [7.546, 9.869, 22.928], [3.504, 4.793, 18.481], [10.083, 4.746, 24.305], [2.379, 2.845, 18.353], [5.563, 7.923, 22.147], [7.56, 6.199, 21.866], [2.553, 4.701, 20.414], [4.108, 6.299, 23.646], [4.474, 10.056, 22.832], [1.214, 8.744, 15.791], [10.018, 2.726, 18.517], [8.489, 1.664, 19.401], [4.925, 1.084, 20.674], [9.599, -0.124, 18.333], [0.854, 9.805, 23.858], [4.689, 1.874, 17.222], [4.74, 6.367, 19.088], [8.943, 9.237, 14.778], [10.351, 7.862, 19.757], [0.944, 10.019, 20.122], [6.28, 6.844, 16.917], [3.292, 4.122, 12.838], [1.077, 5.028, 11.977], [3.984, 7.741, 16.791], [9.876, 7.888, 15.883], [5.058, 1.125, 14.904], [2.96, 10.088, 18.707], [2.752, 6.597, 14.23], [2.596, 2.684, 16.249], [10.028, 3.151, 11.251], [7.553, 4.079, 14.227], [8.251, 4.434, 16.682], [0.202, 6.147, 16.205], [9.892, 2.768, 13.428]]}, "run_times": ["melt and quench of 2 cells with the learned potential PET-MAD, 64 runs (163 atoms): 2,056 to 5,463 s each on 4 vCPUs (AMD EPYC, Intel Xeon).", "r²SCAN relaxation, 126 runs (163 atoms): 130 to 1,142 s each on 16 vCPUs (AMD EPYC, Intel Xeon).", "HSE06 single point, 4 runs (163 atoms): 418 to 1,018 s each on 16 vCPUs (AMD EPYC, Intel Xeon)."]}